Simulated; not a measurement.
{"formula": "Ba2AuP", "space_group": "R-3m", "property": "band gap", "method": {"name": "HSE06, without phonons or spin–orbit coupling, but for the values that name the coupling", "program": "dft", "known_error": "In our tests on 150 semiconductors to which it gave 1 to 4 eV, HSE06 missed the measured gap by 0.3 eV on average, and was up to about 1 eV too narrow in ionic ones."}, "notes": ["The change that spin–orbit coupling makes to the gap is from HSE06 made self-consistent with it.", "In our tests on 16 gaps under 4 eV, HSE06 with the coupling was 0.2 eV narrower than measured on average, and it can be 1 eV narrower in an ionic crystal.", "Coordinates of k are in the reciprocal axes of the conventional cell."], "structure": {"cell": {"a": 4.684, "c": 22.633}, "sites": [["Ba", "6c", 0, 0, 0.2408], ["Au", "3a", 0, 0, 0], ["P", "3b", 0, 0, 0.5]], "relaxed_in": "r²SCAN+rVV10", "starting_structure": "a calculated one from the Alexandria database"}, "values": {"band_gap_eV": 1.16, "gap_type": "direct", "valence_top_at": "zone-boundary point k = (0.5, 0, 0.5)", "conduction_bottom_at": "zone-boundary point k = (0.5, 0, 0.5)", "least_direct_gap_eV": 1.16, "band_gap_with_spin_orbit_eV": 1.06, "least_direct_gap_with_spin_orbit_eV": 1.06}, "ground_state": {"method": "r²SCAN+rVV10", "program": "dft", "energy_above_hull_meV_per_atom": 82, "band_gap_eV": 0.81, "band_gap_with_spin_orbit_eV": 0.71, "magnetic_order": "none"}, "notes_on_the_results": {"notes": ["The valence bands are as high at a point near k = (0.24, 0.24, 1.5), to within 0.01 eV.", "The remaining notes are on the crystal's structure and ground state.", "Another structure of this formula, one built by analogy with a form of Ba₂AuAs, in space group Fm-3m, lies 50 meV per atom below the crystal."]}, "run_times": {"this_property": ["HSE06 single point with band energies, 2 runs (4 atoms): 8 s (36 k-points, bands at 2 k-points) and 16 s (108 k-points, bands at 3 k-points) on 16 vCPUs (Intel Xeon).", "HSE06+SOC single point with band energies (4 atoms, 36 k-points, bands at 2 k-points): 29 s on 16 vCPUs (AMD EPYC).", "Together these used 14 vCPU-minutes."]}}